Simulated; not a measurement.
{"formula": "TlNiAsO4", "space_group": "R-3", "property": "electric field gradients and quadrupole couplings", "method": {"name": "r²SCAN+U (U = 2.4 eV on Ni)", "program": "our DFT code", "known_error": "In our tests on 74 crystals, none a known magnet or with a U, 83 quadrupole couplings lay typically 10% from the measured ones, but small ones can be far off, and in four salts with nearly degenerate d orbitals Fe's Mössbauer splittings were mostly 1.6 to 3 times too large."}, "notes": ["The gradients are for atoms at rest. Vzz is the tensor's principal value of largest size. A coupling is the size of eQVzz/h, for the isotope's tabulated quadrupole moment Q (Stone, IAEA, INDC(NDS)-0833, 2021). A site's number counts its element's sites in the structure's order.", "Spin–orbit coupling is left out, which can move the gradients at and beside Tl. In our tests it moved some heavy elements' by next to nothing, and Bi's in Bi₂Se₃ by over half.", "The gradient at Ni is less sure than the known error says. In our repeats of gradients over 0.3 × 10²¹ V/m² that passed our other checks, our DFT code's and VASP's sizes differed by over a quarter at 17 of 48 sites of Ni and 12 of 44 of Ir, against 4% of all others.", "We haven't compared a gradient at Tl with measurement, so the known error doesn't cover it.", "The gradients are those of the magnetic state, whose order, uneven filling of the orbitals or slight distortion can give a site a gradient or an asymmetry that the structure's symmetry forbids. Where it makes a site's atoms differ, the largest is given. An NQR line leaves out the hyperfine field of that order, which would split it.", "The remaining notes are on the crystal's structure and ground state.", "In our tests on oxides of divalent Mn or Ni, the gap in r²SCAN with a U was mostly too narrow, by up to 1.8 eV.", "With spin–orbit coupling a gap in r²SCAN+U is usually too narrow, so it needn't be nearer the real one than the gap without.", "r²SCAN+U can choose the wrong magnetic order, or give one to a crystal that really has none."], "caution": "The crystal's structure or ground state is in some doubt; see the notes after the results.", "structure": {"cell": {"a": 4.988, "c": 30.207}, "sites": [["Tl", "6c", 0, 0, 0.2115], ["Ni", "6c", 0, 0, 0.3346], ["As", "6c", 0, 0, 0.0574], ["O", "6c", 0, 0, 0.1128], ["O", "18f", 0.0048, 0.344, 0.6271]], "relaxed_in": "r²SCAN+U (U = 2.4 eV on Ni)", "starting_structure": "a calculated one from the Open Quantum Materials Database"}, "values": {"sites": {"Tl": {"Vzz_1e21_V_per_m2": 1.22, "asymmetry": 0.0}, "Ni": {"Vzz_1e21_V_per_m2": -0.1, "asymmetry": 0.06, "isotope": "61Ni", "quadrupole_coupling_size_MHz": 0.393, "highest_NQR_line_MHz": 0.197}, "As": {"Vzz_1e21_V_per_m2": -5.95, "asymmetry": 0.0, "Vzz_axis": "along c (towards a neighbouring O)", "isotope": "75As", "quadrupole_coupling_size_MHz": 44.8, "highest_NQR_line_MHz": 22.4}, "O1": {"Vzz_1e21_V_per_m2": 12.6, "asymmetry": 0.0, "isotope": "17O", "quadrupole_coupling_size_MHz": 7.79, "highest_NQR_line_MHz": 2.34}, "O2": {"Vzz_1e21_V_per_m2": 13.1, "asymmetry": 0.22, "isotope": "17O", "quadrupole_coupling_size_MHz": 8.11, "highest_NQR_line_MHz": 2.41}}}, "ground_state": {"method": "r²SCAN+U", "program": "our DFT code", "energy_above_hull_meV_per_atom": 0, "magnetic_order": "antiferromagnetic"}, "notes_on_the_results": {"notes": ["By Löwdin's projections, As's p orbital along the axis of Vzz holds 0.69 electrons, and the two across it 0.66 each on average. These counts move charge from anions to cations, so they compare only between sites with like neighbours, and to about 0.03 electron. In our tests an imbalance of under 0.2 electron followed the gradient poorly.", "The remaining notes are on the crystal's structure and ground state.", "The ground state's band edges weren't searched for again with spin–orbit coupling, so its gap with that may be too wide."]}, "run_times": {"this_property": ["Our DFT code, r²SCAN+U single point with electric field gradients (28 atoms, 128 k-points, spin-polarised): 2.0 min on 16 vCPUs (Intel Xeon).", "Our DFT code, r²SCAN+U single point (28 atoms, 128 k-points, spin-polarised): 3.3 min on 16 vCPUs (Intel Xeon).", "Together these used 85 vCPU-minutes."]}}